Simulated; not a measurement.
{"formula": "Sr2Ca3Bi4", "space_group": "P2_1/c", "property": "orbital make-up of the electronic states", "method": {"name": "r²SCAN+rVV10, with Löwdin's projections of the states", "program": "our DFT code", "known_error": "In our tests on 61 crystals, our DFT code and VASP agreed within 0.05 eV on a centre and 1 point on a share nine times in ten, but another choice of orbitals often changes a share by 10 to 60% of itself, and typically moves a centre by 0.1 eV, or by 0.3 for an early metal's d and 0.7 for a metal's p."}, "notes": ["Our DFT code projects the states on free atoms' orbitals, made orthogonal by Löwdin's method, and our own script averages over energy, so counts and shares are approximate.", "A shell's centre is the mean energy of the middle 80% of its filled states, over all its element's atoms, and its marks are the means around their 10% and 90% points. Its count includes its share of the bonds, so a formally empty shell has one too.", "Energies are from the valence-band top, and states are counted down to −17 eV. A shell may have gaps between its marks, so its centre is a mean and needn't be a level. Weight in a distant band can pull a mark far out, and the centre too.", "The shares of the highest filled and the lowest empty state are means over any states that are degenerate with them. Those within 0.3 eV can differ, since a flatter band nearby can outweigh that state.", "The rest of the states lies in shells that aren't named, such as most elements' outer s, or in no orbital, as between the atoms. Most metals' empty p shells aren't projected on, so their neighbours' counts and shares take in part of that weight.", "The empty d shells of Sr and Ca are projected on for the shares, and not for the counts.", "The d shells of Sr and Ca are wide enough to take in part of the neighbours' states, so their weight in the filled states can be too high.", "These states are calculated without spin–orbit coupling, which would split Bi 6p, and could mix or swap the make-up of the band edges.", "The remaining notes are on the crystal's structure and ground state.", "Without spin–orbit coupling, the gap in r²SCAN+rVV10 of a compound of Pb, Bi or Po can be far wider than the real one, as it is in PbTe and Bi₂Te₃."], "structure": {"cell": {"a": 9.059, "b": 8.549, "c": 8.477, "beta": 113.03}, "sites": [["Sr", "4e", 0.3182, 0.1848, 0.4528], ["Ca", "2a", 0, 0, 0], ["Ca", "4e", 0.2765, 0.6497, 0.2803], ["Bi", "4e", 0.0033, 0.1284, 0.6275], ["Bi", "4e", 0.4015, 0.5413, 0.676]], "relaxed_in": "r²SCAN+rVV10", "starting_structure": "a calculated one from the Alexandria database"}, "values": {"filled_shells": {"Bi 6s": {"electrons_per_atom": 1.8, "centre_eV": -10.38, "lower_mark_eV": -11.7, "upper_mark_eV": -9.3}, "Bi 6p": {"electrons_per_atom": 4.7, "centre_eV": -1.83, "lower_mark_eV": -3.4, "upper_mark_eV": -0.6}}, "shares_within_0.3_eV_of_the_valence_band_top_percent": {"Bi 6p": 70, "Ca 3d": 14, "Sr 4d": 11, "Bi 6s": 1, "the rest": 4}, "shares_within_0.3_eV_of_the_conduction_band_bottom_percent": {"Bi 6p": 50, "Ca 3d": 24, "Sr 4d": 12, "Bi 6s": 5, "the rest": 9}, "shares_of_the_highest_filled_state_percent": {"Bi 6p": 71, "Ca 3d": 17, "Sr 4d": 6, "Bi 6s": 1, "the rest": 5}, "shares_of_the_lowest_empty_state_percent": {"Bi 6p": 48, "Ca 3d": 22, "Sr 4d": 12, "Bi 6s": 6, "the rest": 11}}, "ground_state": {"method": "r²SCAN+rVV10", "program": "our DFT code", "energy_above_hull_meV_per_atom": 0, "magnetic_order": "none"}, "notes_on_the_results": {"notes": ["The remaining notes are on the crystal's structure and ground state.", "Spin–orbit coupling takes the ground state's density of states at the Fermi level from 0.00 to 0.17 per eV per atom."]}, "run_times": {"this_property": ["Our DFT code, r²SCAN+rVV10 single point with density of states, 2 runs (18 atoms, 4×4×4 k-mesh, 7×7×7 k-mesh for the density of states): 72 to 85 s each on 16 vCPUs (AMD EPYC).", "Of these, the runs added for the analysis of the shells (methods run: r²SCAN+rVV10) used 23 vCPU-minutes.", "Of these, the runs added for the analysis of the band edges (methods run: r²SCAN+rVV10) used 19 vCPU-minutes.", "A calculation may also rest on runs that weren't added for it."]}}